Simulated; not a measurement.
{"formula": "MnTa4Se8", "space_group": "F-43m", "property": "relaxed structure and formation energy", "method": {"name": "r²SCAN", "program": "dft", "known_error": "On compounds other than oxides and halides in our tests, it missed measured formation enthalpies by 0.06 eV per atom and volumes by 1.6% on average. Its competing phases and elements may have used any of our builds. Put on one zero, their energies agreed within 0.13 meV per atom in nine of ten, but about one magnetic run in fifty ended in another state."}, "notes": ["A learned potential took the relaxation's first steps, and DFT finished it. No distortion of lower symmetry was looked for, except any that an order of spins or orbitals brings, so the crystal may be unstable against one.", "The values with spin–orbit coupling rest on a further run, with no atom moved and the spins started along c. All the others leave it out.", "The hull is built from a list of measured and predicted phases of these elements, in the same method. Most of those were relaxed by a learned potential and then loosely by DFT, which in a few left the potential's cell as it was.", "In our tests the cohesive energies of 22 transition metals missed by 0.4 eV per atom on average, and a compound carries its elements' errors in proportion.", "A label such as Se1 counts that element's sites, in the structure's order.", "The formation energy is relative to antiferromagnetic δ-Mn (lower in r²SCAN than its usual form), bcc Ta and trigonal Se.", "Its gap is called direct or indirect in the zone of the magnetic cell, which is twice as large as the crystal's primitive cell and folds its bands.", "r²SCAN can choose the wrong magnetic order, or give one to a crystal that really has none."], "caution": "Some of these results are doubtful; see the notes after them.", "structure": {"cell": {"a": 10.492}, "sites": [["Mn", "4a", 0, 0, 0], ["Ta", "16e", 0.3961, 0.3961, 0.3961], ["Se", "16e", 0.1368, 0.1368, 0.1368], ["Se", "16e", 0.634, 0.634, 0.634]], "relaxed_in": "r²SCAN", "before_relaxation": {"source": "a calculated one from the Alexandria database", "space_group": "F-43m", "cell": {"a": 10.527}, "sites": [["Mn", "4a", 0, 0, 0], ["Ta", "16e", 0.3962, 0.3962, 0.3962], ["Se", "16e", 0.1366, 0.1366, 0.1366], ["Se", "16e", 0.6347, 0.6347, 0.6347]]}}, "values": {"formation_energy_eV_per_atom": -0.911, "energy_above_hull_meV_per_atom": 55, "cohesive_energy_eV_per_atom": 5.16, "band_gap_eV": 0.46, "gap_is_direct": true, "least_direct_gap_eV": 0.46, "density_g_per_cm3": 8.11, "volume_Å3_per_atom": 22.21, "magnetic_order": "antiferromagnetic", "kind_of_order_is_decided_in_this_method": false, "net_moment_μB_per_formula_unit": 0.0, "formation_energy_with_spin_orbit_eV_per_atom": -0.907, "band_gap_with_spin_orbit_eV": 0.45, "dimensions_of_bonding": 3, "is_polar": false, "nearest_neighbours_Å": {"Mn–Se": 2.49, "Ta–Se": 2.53}, "neighbours": {"Mn": "4 Se at 2.49 Å [MnSe₄ tetrahedron]", "Ta": "6 Se (3 at 2.53 and 3 at 2.76 Å) and 3 Ta at 3.08 Å [TaSe₆ octahedron, angles 75 to 103°]", "Se1": "1 Mn at 2.49 Å and 3 Ta at 2.76 Å", "Se2": "3 Ta at 2.53 Å"}, "lowest_mixture_of_other_formulas": [{"formula": "Ta7Se12", "space_group": "C2/m", "share_of_atoms": 0.731, "formation_energy_eV_per_atom": -0.907, "structure_is_by_analogy": true}, {"formula": "MnSe", "space_group": "F-43m", "share_of_atoms": 0.154, "formation_energy_eV_per_atom": -0.94, "structure_is_from": "the Materials Project"}, {"formula": "TaSe2", "space_group": "R3m", "share_of_atoms": 0.115, "formation_energy_eV_per_atom": -0.939, "structure_is_from": "the Materials Project"}], "energy_above_that_mixture_meV_per_atom": 5}, "notes_on_the_results": {"notes": ["Through its 4 Se, Mn shares corners with 12 Ta. Through its 6 Se, Ta shares edges with 6 Ta, and corners with 3 Mn.", "The crystal lies 55 meV per atom above another structure of this formula, one built by analogy with a form of MnNb₄Se₈, in space group P6_3/mmc. That structure has a formation energy of −0.966 eV per atom and 21.3 Å³ per atom, and is listed with 26 atoms in its primitive cell. On its own mesh of k-points, that structure's gap is zero in r²SCAN (a full calculation may find another magnetic order, and a gap that differs by about 1 eV).", "The MnSe in the mixture lies 40 meV per atom below its usual form, which is in space group Fm-3m (COD 1541251).", "The magnetic order is undecided, since the lowest states are too close to rank with confidence. The spins lie 7.4 Å or more apart and hardly couple, so they would be paramagnetic at all but the lowest temperatures.", "Without a U, the gap in r²SCAN of a compound with moments on an open d shell can be several times too narrow."]}, "run_times": {"relaxation_and_ground_state": ["The learned potential PET-OMat, first guess at the structure, which DFT may not use (13 atoms): 12 s on 4 vCPUs (AMD EPYC).", "r²SCAN single point, 6 runs (spin-polarised): from 13 s (13 atoms, 4×4×4 k-mesh, light settings) to 42 s (26 atoms, 32 k-points, light settings) on 4 vCPUs (Intel Xeon), summing to 2.9 min.", "r²SCAN single point (26 atoms, 64 k-points, spin-polarised): 17 s on 16 vCPUs (Intel Xeon).", "r²SCAN relaxation (13 atoms, 4×4×4 k-mesh, spin-polarised, 5 steps): 8 s on 16 vCPUs (AMD EPYC).", "r²SCAN single point with band energies, 3 runs (26 atoms, spin-polarised): from 17 s (36 k-points, bands at 9 k-points) to 70 s (64 k-points, bands at 22 k-points) on 16 vCPUs (Intel Xeon), summing to 2.6 min.", "r²SCAN+SOC single point with band energies (26 atoms, 36 k-points, bands at 9 k-points): 65 s on 16 vCPUs (Intel Xeon).", "Together these used 78 vCPU-minutes."]}}